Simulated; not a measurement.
{"material": "amorphous C₆₇B₂₈Si₅ at 2.778 g/cm³", "nominal_atomic_percent": {"B": 28.0, "C": 67.0, "Si": 5.0}, "how_its_cells_were_made": "Learned potentials (NEPs) cooled 6 melts of about 100 atoms (starting temperature 4200 to 4600 K) at 9.3 to 39 K/ps, at the stated density. Of several coolings of each, the amorphous one of lowest energy was annealed by the learned potential PET-MAD. The amorphous ones were 5 from NEP89. VASP, in r²SCAN+rVV10 without spin, then relaxed each glass's atoms at 0 K. Springs hindered gas molecules from forming while it was hot. The density is an input. So fast a quench leaves far more dangling bonds than a real film has, and the composition may really crystallise or unmix.", "remarks": ["Some of these results are doubtful; see the notes after them."], "cells": 5, "density": {"method": "It's an input.", "g_per_cm3": 2.78}, "pressure": {"method": "The static pressure at that density, in r²SCAN+rVV10 by our DFT code.", "known_error": "It was within 1.5 GPa of VASP's in 19 films. It depends on the quench, and isn't a prediction of a deposited film's stress.", "gpa": 7.8}, "thermal_conductivity": {"method": "Calculated by the harmonic theory of Allen and Feldman, in r²SCAN+rVV10 without spin, by our plane-wave PAW DFT code. That relaxed each cell's atoms again at its volume, to 0.003 eV/Å, and found its force constants by perturbation theory, at 500 eV and the k-point (¼, ¼, ¼). They were interpolated to 4×4×4 wavevectors, with the long-ranged forces of the Born charges. Those forces are left out in cells 1, 2 and 4, where the filled and empty levels at that k-point, which may be a defect's, lie within 0.5 eV, and the levels there are smeared by 0.05 eV. A mode's diffusivity sums its couplings to the others by the heat flux, and we gave that sum's delta function a Gaussian's standard deviation of 2.5 meV, which is four spacings of the lower half of the modes. The modes have Bose–Einstein statistics, and the structure is frozen at every temperature. Anharmonicity, the long free paths of sound waves, any electrons' heat and a film's interfaces are left out.", "known_error": "It failed its check, and can read far too low. For 17 films of silicon nitride, silicon and carbon at room temperature, it gave a median 0.7 of the measured value, and 0.4 to 1.0 for eight in ten. It told them apart no better than one constant does. Hydrogenated silicon came out at a third of the measured value, and a bulk diamond-like carbon at under a tenth. Three carbon films read 0.8 to 1.5 at room temperature, and 0.4 to 0.9 at 100 K.", "numerical_tests": "In tests on ten networks' cells, more k-points moved the value at 300 K by 1% or less, and the Born charges' forces by up to 3%. Twice the atoms raised silicon's by 11%. VASP's force constants, with our own sum, agreed within about 1% in one cell.", "cautions": ["Some of these results are doubtful; see the notes after them."], "at_300_k_w_per_m_k": 1.76, "its_standard_error_over_the_cells": 0.01, "by_cell_at_300_k_w_per_m_k": {"1": 1.77, "2": 1.77, "3": 1.78, "4": 1.73, "5": 1.74}, "thermal_diffusivity_at_300_k_mm2_per_s": 0.776, "by_temperature_w_per_m_k": {"100 K": 0.433, "150 K": 0.807, "200 K": 1.17, "250 K": 1.49, "300 K": 1.76, "400 K": 2.14, "500 K": 2.39, "600 K": 2.55}, "notes_on_the_results": {"cautions": ["In every cell, halving or doubling the Gaussian changes the value at 100 K by 20 to 30%."]}}, "minimum_thermal_conductivity": {"method": "Cahill and Pohl's formula, for comparison, with the speeds of sound from Voigt's averages of VASP's r²SCAN+rVV10 elastic constants. For those a learned potential proposed how the ions follow a strain.", "known_error": "For 17 films, the value at 300 K was a median 0.75 of the measured one, and 0.55 to 1.5 for eight in ten. It told them apart no better than one constant does.", "longitudinal_and_transverse_speeds_km_per_s": [13.1, 7.68], "at_300_k_w_per_m_k": 1.9, "at_high_temperature_w_per_m_k": 4.1}, "thermodynamics": {"method": "Our harmonic sums over the same r²SCAN+rVV10 modes of our DFT code, at constant volume.", "known_error": "They weren't checked against measurements. They leave out anharmonicity, expansion, the glass transition and the configurational entropy.", "heat_capacity_j_per_g_k": {"100 K": 0.118, "150 K": 0.276, "200 K": 0.459, "250 K": 0.643, "300 K": 0.817, "400 K": 1.11, "500 K": 1.32, "600 K": 1.48}, "vibrational_entropy_at_300_k_j_per_k_and_mole_of_atoms": 6.0, "zero_point_energy_mev_per_atom": 145.0}, "vibrations": {"method": "Our sums over the same harmonic r²SCAN+rVV10 modes and Allen–Feldman diffusivities of our DFT code, with the cells pooled. A participation ratio is 1 where all atoms share a mode's energy equally.", "known_error": "They weren't checked against measurements. In four cells of various glasses, VASP's wavenumbers agreed within about 5 cm⁻¹ (root mean square). So small a cell describes the lowest band poorly, and overstates a localised mode's participation ratio.", "columns": ["per cent of the modes", "their mean diffusivity in mm²/s", "per cent of the conductivity at 300 K", "their mean participation ratio at Γ", "per cent of the infrared intensity at Γ, by the Born charges of cells 3 and 5"], "by_wavenumber_per_cm": {"0 to 100": [0.2, 5.991, 3.6, null, 0.0], "100 to 200": [2.4, 1.749, 12.6, 0.23, 1.4], "200 to 300": [5.4, 1.035, 15.5, 0.33, 3.5], "300 to 400": [7.6, 0.867, 16.5, 0.41, 3.8], "400 to 500": [8.8, 0.791, 15.0, 0.46, 5.7], "500 to 600": [9.8, 0.716, 12.8, 0.47, 5.1], "600 to 700": [10.0, 0.665, 9.9, 0.49, 7.3], "700 to 800": [9.4, 0.587, 6.5, 0.48, 9.8], "800 to 900": [8.8, 0.473, 3.8, 0.39, 9.1], "900 to 1000": [8.6, 0.335, 2.1, 0.35, 10.5], "1000 to 1100": [8.0, 0.238, 1.0, 0.33, 12.5], "1100 to 1200": [7.6, 0.139, 0.4, 0.26, 12.5], "1200 to 1300": [6.0, 0.078, 0.1, 0.18, 6.2], "1300 to 1400": [4.1, 0.042, 0.0, 0.11, 6.5], "1400 to 1500": [2.2, 0.017, 0.0, 0.06, 4.0], "1500 to 1600": [0.8, 0.003, 0.0, 0.03, 1.7], "1600 to 1700": [0.3, 0.002, 0.0, 0.03, 0.5]}}, "notes_on_the_results": {"remarks": ["1 of the 6 melts ended with crystallites or stacked layers, and is left out."]}, "run_times": ["r²SCAN+rVV10 relaxation, perturbation theory and Allen–Feldman sums in our DFT code, 3 runs (100 atoms): 265 to 292 s each on 16 vCPUs (AMD EPYC).", "r²SCAN+rVV10 relaxation, perturbation theory with a field and Allen–Feldman sums in our DFT code, 2 runs (100 atoms): 239 to 403 s each on 16 vCPUs (AMD EPYC)."]}